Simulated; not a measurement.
{"formula": "Mg8In5Ga", "space_group": "I-4", "property": "orbital make-up of the electronic states", "method": {"name": "r²SCAN, with Löwdin's projections of the states", "program": "our DFT code", "known_error": "In our tests on 61 crystals, our DFT code and VASP agreed within 0.05 eV on a centre and 1 point on a share nine times in ten, but another choice of orbitals often changes a share by 10 to 60% of itself, and typically moves a centre by 0.1 eV, or by 0.3 for an early metal's d and 0.7 for a metal's p."}, "notes": ["Our DFT code projects the states on free atoms' orbitals, made orthogonal by Löwdin's method, and our own script averages over energy, so counts and shares are approximate.", "A shell's centre is the mean energy of the middle 80% of its filled states, over all its element's atoms, and its marks are the means around their 10% and 90% points. Its count includes its share of the bonds, so a formally empty shell has one too.", "Energies are from the Fermi level, and states are counted down to −17 eV. A shell may have gaps between its marks, so its centre is a mean and needn't be a level. Weight in a distant band can pull a mark far out, and the centre too.", "Densities of states are of both spins, and are converged to about 5%, except beside narrow peaks and in dips. Those at the Fermi level are averaged over about 0.1 eV, so beside a steep edge they take in its tail.", "The rest of the states lies in shells that aren't named, such as most elements' outer s, or in no orbital, as between the atoms. Most metals' empty p shells aren't projected on, so their neighbours' counts and shares take in part of that weight.", "These states are calculated without spin–orbit coupling, which would split In 5p."], "structure": {"cell": {"a": 8.581, "c": 8.877}, "sites": [["Mg", "8g", 0.0626, 0.3275, 0.9182], ["Mg", "8g", 0.0902, 0.1951, 0.2516], ["In", "2a", 0, 0, 0], ["In", "8g", 0.1021, 0.2138, 0.5855], ["Ga", "2c", 0, 0.5, 0.25]], "relaxed_in": "r²SCAN", "starting_structure": "a calculated one from the Alexandria database"}, "values": {"filled_shells": {"In 5s": {"electrons_per_atom": 1.6, "centre_eV": -5.46, "lower_mark_eV": -8.0, "upper_mark_eV": -1.6}, "In 5p": {"electrons_per_atom": 3.0, "centre_eV": -2.59, "lower_mark_eV": -6.0, "upper_mark_eV": -0.5}, "Ga 4s": {"electrons_per_atom": 1.7, "centre_eV": -5.83, "lower_mark_eV": -7.7, "upper_mark_eV": -2.1}, "Ga 4p": {"electrons_per_atom": 3.0, "centre_eV": -1.99, "lower_mark_eV": -5.0, "upper_mark_eV": -0.4}}, "states_at_the_fermi_level_per_eV_per_atom": 0.43, "mean_states_per_eV_per_atom_in_ranges_from_the_fermi_level": {"−1.5 to 0 eV": 0.39, "−0.3 to 0 eV": 0.39, "0 to 0.3 eV": 0.4, "0 to 1.5 eV": 0.41}, "shares_at_the_fermi_level_percent": {"In 5p": 52, "Ga 4p": 13, "In 5s": 8, "Ga 4s": 1, "the rest": 25}, "states_at_the_fermi_level_per_eV_per_atom_of_its_element": {"In 5s": 0.098, "In 5p": 0.63, "Ga 4s": 0.067, "Ga 4p": 0.78}}, "ground_state": {"method": "r²SCAN", "program": "our DFT code", "energy_above_hull_meV_per_atom": 103, "magnetic_order": "none"}, "notes_on_the_results": {"notes": ["Within 1.5 eV of the Fermi level the density of states, per eV and atom and averaged over about 0.1 eV, is highest (0.47) at +0.95 eV. Within 1.5 eV of the Fermi level it is lowest (0.33) at −0.65 eV."]}, "run_times": {"this_property": ["Our DFT code, r²SCAN single point with density of states (14 atoms, 6×6×6 k-mesh, 11×11×11 k-mesh for the density of states): 79 s on 16 vCPUs (Intel Xeon)."]}}